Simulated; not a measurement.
{"formula": "Rb2Mg3GeAs4", "space_group": "C222", "property": "relaxed structure and formation energy", "method": {"name": "r²SCAN+rVV10", "program": "dft"}, "notes": ["A learned potential took the relaxation's first steps, and DFT finished it. No distortion of lower symmetry was looked for, except any that an order of spins or orbitals brings, so the crystal may be unstable against one.", "The hull is built from a list of measured and predicted phases of these elements, in the same method. Most of those were relaxed by a learned potential and then loosely by DFT, which in a few left the potential's cell as it was.", "A label such as Mg1 counts that element's sites, in the structure's order.", "Our list of phases has no other structure of this formula, so none was compared."], "caution": "Some of these results are doubtful; see the notes after them.", "values": {"formation_energy_eV_per_atom": -0.665, "energy_above_hull_meV_per_atom": 10, "cohesive_energy_eV_per_atom": 3.01, "band_gap_eV": 0.87, "gap_is_direct": false, "least_direct_gap_eV": 1.11, "density_g_per_cm3": 3.81, "volume_Å3_per_atom": 26.88, "magnetic_order": "none", "dimensions_of_bonding": 3, "is_polar": false, "nearest_neighbours_Å": {"Ge–As": 2.51, "Mg–As": 2.63, "Rb–As": 3.61}, "neighbours": {"Rb": "8 As at 3.61 to 3.82 Å [RbAs₈ cube]", "Mg1": "4 As at 2.63 Å, 2 Ge at 3.05 Å and 2 Mg at 3.05 Å [MgAs₄ tetrahedron, angles 104 to 114°]", "Mg2": "4 As at 2.74 Å [MgAs₄ tetrahedron, angles 107 to 114°]", "Mg3": "4 As at 2.63 Å, 2 Mg at 3.05 Å and 2 Ge at 3.05 Å [MgAs₄ tetrahedron, angles 104 to 114°]", "Ge": "4 As at 2.51 Å and 4 Mg at 3.05 Å [GeAs₄ tetrahedron]", "As": "1 Ge at 2.51 Å, 3 Mg (2 at 2.63 and 1 at 2.74 Å) and 4 Rb at 3.61 to 3.82 Å"}, "lowest_mixture_of_other_formulas": [{"formula": "Rb2Mg5As4", "space_group": "Cmcm", "share_of_atoms": 0.581, "formation_energy_eV_per_atom": -0.829, "structure_is_by_analogy": true}, {"formula": "Rb2Ge3As3", "space_group": "Pnnm", "share_of_atoms": 0.267, "formation_energy_eV_per_atom": -0.391, "structure_is_by_analogy": true}, {"formula": "Rb3As7", "space_group": "P2_1/c", "share_of_atoms": 0.093, "formation_energy_eV_per_atom": -0.455, "structure_is_from": "the Materials Project"}, {"formula": "Mg3As2", "space_group": "Ia-3", "share_of_atoms": 0.06, "formation_energy_eV_per_atom": -0.78, "structure_is_from": "the Materials Project"}], "energy_above_that_mixture_meV_per_atom": 10}, "structure": {"cell": {"a": 6.097, "b": 14.47, "c": 6.094}, "sites": [["Rb", "4k", 0.25, 0.25, 0.2545], ["Mg", "2a", 0, 0, 0], ["Mg", "2b", 0, 0.5, 0], ["Mg", "2c", 0.5, 0, 0.5], ["Ge", "2d", 0, 0, 0.5], ["As", "8l", 0.2334, 0.1037, 0.7336]], "relaxed_in": "r²SCAN+rVV10", "before_relaxation": {"source": "a calculated one, made by putting other elements into a structure from the Materials Project or the Crystallography Open Database and relaxing it with the learned potential PET-OMat", "space_group": "C222", "cell": {"a": 6.203, "b": 14.772, "c": 6.214}, "sites": [["Rb", "4k", 0.25, 0.25, 0.2597], ["Mg", "2a", 0, 0, 0], ["Mg", "2b", 0, 0.5, 0], ["Mg", "2c", 0.5, 0, 0.5], ["Ge", "2d", 0, 0, 0.5], ["As", "8l", 0.2339, 0.1026, 0.7346]]}}, "notes_on_the_results": {"notes": ["Through their 4 As, Mg1 and Mg3 each share edges with 2 Mg and 2 Ge, and corners with 4 Mg (Mg–As–Mg 110°). Through its 4 As, Mg2 shares edges with 4 Mg, and corners with 4 Ge. Through its 4 As, Ge shares edges with 4 Mg, and corners with 4 Mg. That count leaves out Rb.", "The formation energy is relative to bcc Rb, hcp Mg, diamond Ge and grey As.", "No moments survive from a start with parallel spins.", "The band gap is indirect, from a point near k = (0, 0, 0.36) to a point near k = (0.5, 0, 0.5). The least direct gap lies at Γ. Here k is in the reciprocal axes of the conventional cell.", "At its size, the gap in r²SCAN+rVV10 is typically 20 to 40% too narrow, by our tests, and can be under half the real one."], "on_the_method": {"known_error": "On compounds with a large volume per atom in our tests, it missed measured formation enthalpies by 0.06 eV per atom and volumes by 1.7% on average. Its competing phases and elements may have used any of our builds. Put on one zero, their energies agreed within 0.13 meV per atom in nine of ten, but about one magnetic run in fifty ended in another state."}}, "run_times": {"relaxation_and_ground_state": ["The learned potential PET-MAD, first guess at the structure, which DFT may not use (10 atoms): 9 s on 4 vCPUs (AMD EPYC).", "r²SCAN+rVV10 single point, 2 runs (10 atoms): 26 s (144 k-points) and 27 s (36 k-points, spin-polarised) on 4 vCPUs (Intel Xeon).", "r²SCAN+rVV10 relaxation (10 atoms, 72 k-points, 5 steps): 13 s on 16 vCPUs (Intel Xeon).", "r²SCAN+rVV10 single point with band energies (10 atoms, 96 k-points, bands at 98 k-points): 17 s on 16 vCPUs (Intel Xeon).", "r²SCAN+rVV10 single point with band energies, 2 runs (10 atoms, 96 k-points): 23 s (bands at 7 k-points) and 37 s (bands at 34 k-points) on 4 vCPUs (Intel Xeon).", "Together these used 16 vCPU-minutes."]}}